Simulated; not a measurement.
{"formula": "MoZn3", "space_group": "Pm-3m", "property": "electric field gradients and quadrupole couplings", "method": {"name": "r²SCAN", "program": "dft", "known_error": "In our tests on 74 crystals, 83 quadrupole couplings of various elements lay typically 10% from the measured ones, and within 25% four times in five, though small ones can be far off."}, "notes": ["The gradients are for atoms at rest. Vzz is the tensor's principal value of largest size. A coupling is the size of eQVzz/h, for the isotope's tabulated quadrupole moment Q (Stone, IAEA, INDC(NDS)-0833, 2021)."], "values": {"sites": {"Mo": {"Vzz_1e21_V_per_m2": 0.0}, "Zn": {"Vzz_1e21_V_per_m2": 7.36, "asymmetry": 0.0, "Vzz_axis": "along ⟨100⟩", "isotope": "67Zn", "quadrupole_coupling_size_MHz": 21.7, "highest_NQR_line_MHz": 6.52}}}, "structure": {"cell": {"a": 3.825}, "sites": [["Mo", "1a", 0, 0, 0], ["Zn", "3c", 0, 0.5, 0.5]], "relaxed_in": "r²SCAN", "starting_structure": "a calculated one from the Open Quantum Materials Database"}, "ground_state": {"method": "r²SCAN", "program": "dft", "energy_above_hull_meV_per_atom": 0, "magnetic_order": "none"}, "notes_on_the_results": {"notes": ["Among the atoms of Zn, Vzz lies along 3 different directions."]}, "run_times": {"this_property": ["r²SCAN single point with electric field gradients, 2 runs (4 atoms): 15 s (6,750 k-points) and 31 s (19,652 k-points) on 4 vCPUs (AMD EPYC)."]}}